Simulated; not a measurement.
{"material": "amorphous Al₀.₇Sm₀.₃O₁.₅ on SiGe", "family": "amorphous insulators on silicon, germanium and other cubic channels", "design": {"channel": "SiGe", "host": "Al", "guest": "Sm", "share": 0.3, "nitrogen": 0}, "what": "one periodic stack of amorphous Al₀.₇Sm₀.₃O₁.₅ and SiGe(001), with two interfaces", "formula": "Al35Sm15Ge44O91Si44", "method": "A stack is periodic, with two abrupt interfaces on SiGe(001), and has no native oxide, interlayer, hydrogen or fixed charge. The insulator has just enough extra anions to take the electrons of the faces' cut bonds. The channel is an unstrained, ordered cell of eight atoms, and not a random alloy. The insulator was melted and quenched between the faces by the learned potential PET-MAD, with every mass set to 25 u, under restraints that keep the channel whole, its back bonds free of anions, the anions apart and the film unpolarised. Then r²SCAN relaxed it for up to about eight steps at one k-point, with the channel's inner planes held, and lined up the two sides by the potentials at their atoms. The insulator's edges are medians over 6 cells of the glass alone, which PET-MAD quenched and r²SCAN relaxed. They are from PBE0 with 1/ε∞ of exact exchange, in one snapshot of PET-MAD's zero-point and 300 K vibrations. The channel's edges are HSE06's at r²SCAN's lattice, with the valence edge raised as spin–orbit coupling raises r²SCAN's. The code is our DFT code, but for the channel's lattice and spin–orbit shift and the glass's ε∞, which are VASP's.", "check_against_measurements": {"summary": "This method failed its check, against internal photoemission from one group on 12 channels and photoemission from seven groups on silicon. Between channels, a change in the insulator's conduction edge over the channel's valence edge was 0.68 eV off (root mean square), where 0.5 was allowed and predicting no change gives 0.70. A change of insulator was 0.69 eV off for electrons, against 0.64, and 0.87 for holes, against 0.92. Without silica, both were about twice as far off as predicting no change. Against internal photoemission, the conduction edges of insulators other than silica lay 0.5 eV too low on silicon, on average, and 0.5 eV too high on germanium. Barriers for holes were 0.7 eV too high on average, and Al₂O₃'s and HfO₂'s on silicon 0.9 to 2.3 eV too high. Nine of the alloy channels weren't compared, SiGe among them. The channel's gap, which the barrier for electrons subtracts, is unchecked, as are the density, the permittivity and the bonds.", "properties": {}}, "known_limit": "Where our DFT code holds a lanthanide's 4f shell in the core, it uses pslibrary's PAW files with an added f projector. That projector was set by agreement with VASP, so a repeat in VASP isn't wholly independent.", "caveats": ["The potential feels no long-range field, and it sets where the ions near the interface end up, and so the interface's dipole. Melting eight pairs again in r²SCAN moved their mean barriers by up to 0.7 eV, and the standard errors leave that out.", "A stack has a gap if r²SCAN gives it over 0.3 eV at its one k-point. The others are averaged in, and the mean is unsound if they are the majority.", "The learned potential treated Sm as Y. DFT has Sm with its 4f shell in the core, so the edges leave out any 4f levels.", "By our own rule, a cell is partly crystallised if its cations' strongest Bragg peak is over half a perfect crystal's. Glassy ones have 0.15 to 0.4 of it, and some lie between.", "The hybrid's gaps of these glasses can miss those of real films by about 2 eV either way. Silica's is 9.9 eV against a measured 8.9 (Afanas'ev and Stesmans, 2000)."], "this_stack": {"electron_barrier_ev": 1.932, "hole_barrier_ev": 3.77, "r2scan_gap_at_one_k_point_ev": 1.101}, "mean_of_all_stacks": {"electron_barrier_ev": 2.265, "hole_barrier_ev": 3.437, "percent_with_a_gap": 90.0}, "partly_crystallised": false, "strongest_bragg_peak_of_the_cations": 0.145, "mean_atom_of_the_channel_faces": {"bonds_to_insulator_anions": 2.062, "bonds_to_insulator_cations": 0.062, "bonds_along_the_face": 0.0, "share_with_under_four_bonds": 0.0}, "largest_force_left_ev_angstrom": 0.097, "quench_ps": 13.8, "structure_from_learned_potential": {"lattice_angstrom": [[11.106, 0.0, 0.0], [0.0, 11.106, 0.0], [0.0, 0.0, 31.06]], "sites_fractional": [["Si", 0.0338, 0.0094, 0.4466], ["Ge", 0.2306, 0.229, 0.4441], ["Si", 0.0152, 0.5283, 0.4459], ["Ge", 0.2447, 0.7175, 0.4451], ["Si", 0.4989, 0.0218, 0.454], ["Ge", 0.7291, 0.2175, 0.4519], ["Si", 0.5159, 0.5136, 0.4431], ["Ge", 0.7029, 0.7432, 0.4489], ["Si", 0.1104, 0.3762, 0.4037], ["Ge", 0.3798, 0.1242, 0.4014], ["Si", 0.1318, 0.8702, 0.4026], ["Ge", 0.38, 0.6142, 0.3968], ["Si", 0.6244, 0.3669, 0.4052], ["Ge", 0.8817, 0.1166, 0.406], ["Si", 0.5975, 0.8819, 0.4042], ["Ge", 0.8728, 0.6397, 0.4053], ["Si", 0.997, 0.2465, 0.3588], ["Ge", 0.25, 0.999, 0.3575], ["Si", 0.0027, 0.7525, 0.3583], ["Ge", 0.2418, 0.4922, 0.357], ["Si", 0.5036, 0.2505, 0.3579], ["Ge", 0.7435, 0.9964, 0.3605], ["Si", 0.4987, 0.7498, 0.3563], ["Ge", 0.7486, 0.501, 0.3606], ["Si", 0.1223, 0.125, 0.3129], ["Ge", 0.3778, 0.375, 0.3129], ["Si", 0.1223, 0.625, 0.3129], ["Ge", 0.3778, 0.875, 0.3129], ["Si", 0.6223, 0.125, 0.3129], ["Ge", 0.8778, 0.375, 0.3129], ["Si", 0.6223, 0.625, 0.3129], ["Ge", 0.8778, 0.875, 0.3129], ["Si", 0.0027, 0.0, 0.2682], ["Ge", 0.2472, 0.25, 0.2682], ["Si", 0.0027, 0.5, 0.2682], ["Ge", 0.2472, 0.75, 0.2682], ["Si", 0.5027, 0.0, 0.2682], ["Ge", 0.7472, 0.25, 0.2682], ["Si", 0.5027, 0.5, 0.2682], ["Ge", 0.7472, 0.75, 0.2682], ["Si", 0.1223, 0.375, 0.2235], ["Ge", 0.3778, 0.125, 0.2235], ["Si", 0.1223, 0.875, 0.2235], ["Ge", 0.3778, 0.625, 0.2235], ["Si", 0.6223, 0.375, 0.2235], ["Ge", 0.8778, 0.125, 0.2235], ["Si", 0.6223, 0.875, 0.2235], ["Ge", 0.8778, 0.625, 0.2235], ["Si", 0.0027, 0.25, 0.1788], ["Ge", 0.2472, 0.0, 0.1788], ["Si", 0.0027, 0.75, 0.1788], ["Ge", 0.2472, 0.5, 0.1788], ["Si", 0.5027, 0.25, 0.1788], ["Ge", 0.7472, 0.0, 0.1788], ["Si", 0.5027, 0.75, 0.1788], ["Ge", 0.7472, 0.5, 0.1788], ["Si", 0.1223, 0.125, 0.1341], ["Ge", 0.3778, 0.375, 0.1341], ["Si", 0.1223, 0.625, 0.1341], ["Ge", 0.3778, 0.875, 0.1341], ["Si", 0.6223, 0.125, 0.1341], ["Ge", 0.8778, 0.375, 0.1341], ["Si", 0.6223, 0.625, 0.1341], ["Ge", 0.8778, 0.875, 0.1341], ["Si", 0.0027, 0.9998, 0.0902], ["Ge", 0.2538, 0.25, 0.0877], ["Si", 0.0016, 0.5007, 0.0879], ["Ge", 0.2495, 0.7514, 0.0893], ["Si", 0.5006, 0.0039, 0.0876], ["Ge", 0.7421, 0.26, 0.0906], ["Si", 0.5023, 0.4996, 0.0897], ["Ge", 0.7506, 0.7504, 0.0874], ["Si", 0.1309, 0.38, 0.0444], ["Ge", 0.3893, 0.1349, 0.0384], ["Si", 0.1223, 0.8752, 0.045], ["Ge", 0.3856, 0.6314, 0.0452], ["Si", 0.6039, 0.3653, 0.0443], ["Ge", 0.8923, 0.1477, 0.0507], ["Si", 0.6236, 0.881, 0.0437], ["Ge", 0.8777, 0.6233, 0.0405], ["Si", 0.0292, 0.2435, 0.0004], ["Ge", 0.2251, 0.0229, 0.999], ["Si", 0.028, 0.7324, 0.9997], ["Ge", 0.2402, 0.5256, 0.9996], ["Si", 0.5126, 0.2182, 0.9787], ["Ge", 0.7473, 0.0394, 0.0092], ["Si", 0.5176, 0.7434, 0.9995], ["Ge", 0.7178, 0.5087, 0.0006], ["Al", 0.9135, 0.521, 0.5378], ["O", 0.2934, 0.2445, 0.4963], ["O", 0.2066, 0.9581, 0.8523], ["O", 0.7608, 0.2018, 0.5986], ["O", 0.4229, 0.5583, 0.8131], ["O", 0.414, 0.1321, 0.8488], ["O", 0.396, 0.8683, 0.7958], ["O", 0.6227, 0.6509, 0.9802], ["Al", 0.5077, 0.4634, 0.847], ["O", 0.1861, 0.2057, 0.6511], ["Al", 0.3459, 0.9967, 0.8256], ["Sm", 0.2863, 0.9251, 0.7348], ["O", 0.0159, 0.2881, 0.7275], ["Sm", 0.7099, 0.6471, 0.9095], ["O", 0.1309, 0.8321, 0.77], ["Al", 0.4468, 0.6855, 0.6715], ["O", 0.1567, 0.5295, 0.6333], ["O", 0.9634, 0.0694, 0.641], ["O", 0.7314, 0.0257, 0.6579], ["O", 0.125, 0.0435, 0.7136], ["O", 0.1225, 0.6314, 0.9792], ["O", 0.7903, 0.8374, 0.9064], ["Sm", 0.781, 0.6245, 0.7058], ["Sm", 0.8574, 0.1539, 0.8262], ["O", 0.2746, 0.7316, 0.8947], ["Al", 0.8582, 0.9452, 0.6303], ["O", 0.4035, 0.3669, 0.8754], ["Sm", 0.6402, 0.527, 0.5954], ["O", 0.857, 0.0001, 0.7391], ["O", 0.4363, 0.4817, 0.4859], ["Al", 0.9111, 0.9128, 0.9284], ["O", 0.6134, 0.1079, 0.465], ["Al", 0.1183, 0.8499, 0.6033], ["O", 0.4377, 0.8106, 0.9637], ["O", 0.9863, 0.3036, 0.8155], ["O", 0.5174, 0.6383, 0.552], ["O", 0.591, 0.6942, 0.6946], ["O", 0.3005, 0.5151, 0.5532], ["O", 0.1906, 0.1908, 0.8841], ["O", 0.8899, 0.6695, 0.5531], ["Al", 0.7317, 0.3016, 0.5531], ["O", 0.4484, 0.1344, 0.9425], ["O", 0.6299, 0.4045, 0.8217], ["O", 0.2976, 0.4931, 0.9489], ["O", 0.4233, 0.9894, 0.497], ["O", 0.171, 0.7294, 0.5758], ["O", 0.3232, 0.0329, 0.6573], ["O", 0.1248, 0.6152, 0.462], ["Al", 0.865, 0.714, 0.6123], ["O", 0.7769, 0.2455, 0.5043], ["Al", 0.1754, 0.5776, 0.5773], ["Al", 0.6546, 0.3762, 0.7681], ["O", 0.1116, 0.1312, 0.9828], ["O", 0.8027, 0.2237, 0.69], ["O", 0.0869, 0.4652, 0.8764], ["Al", 0.4824, 0.0665, 0.8946], ["O", 0.957, 0.8492, 0.5962], ["O", 0.6585, 0.1632, 0.9757], ["Al", 0.0571, 0.6866, 0.7841], ["O", 0.7095, 0.78, 0.7561], ["Sm", 0.9955, 0.8736, 0.7138], ["Al", 0.7439, 0.0844, 0.7114], ["Al", 0.0811, 0.9037, 0.8232], ["O", 0.8907, 0.5925, 0.896], ["O", 0.13, 0.8734, 0.6598], ["Sm", 0.5778, 0.8157, 0.5671], ["Al", 0.145, 0.0427, 0.6532], ["Al", 0.1512, 0.0463, 0.8977], ["O", 0.7837, 0.4488, 0.7422], ["O", 0.7575, 0.97, 0.8242], ["O", 0.5839, 0.3522, 0.5597], ["O", 0.2327, 0.9667, 0.9425], ["O", 0.9818, 0.9403, 0.4875], ["Al", 0.7494, 0.9242, 0.7716], ["Al", 0.6703, 0.0669, 0.6078], ["Sm", 0.4273, 0.7334, 0.8458], ["Al", 0.5233, 0.4034, 0.678], ["O", 0.3278, 0.7291, 0.4934], ["O", 0.6125, 0.7677, 0.8604], ["Al", 0.1081, 0.3099, 0.6821], ["O", 0.1321, 0.5457, 0.7905], ["O", 0.237, 0.3293, 0.8084], ["Al", 0.8785, 0.2079, 0.6403], ["Al", 0.4335, 0.9271, 0.6444], ["O", 0.6316, 0.9908, 0.7375], ["Al", 0.4294, 0.4457, 0.9252], ["O", 0.6973, 0.8099, 0.5019], ["O", 0.004, 0.9916, 0.8943], ["O", 0.0339, 0.7544, 0.8367], ["O", 0.1381, 0.1017, 0.4665], ["O", 0.4209, 0.9245, 0.8833], ["Sm", 0.3989, 0.3447, 0.5423], ["Al", 0.3432, 0.1856, 0.637], ["Sm", 0.9076, 0.3982, 0.9056], ["O", 0.9902, 0.7994, 0.9551], ["Al", 0.307, 0.2546, 0.8553], ["O", 0.8546, 0.8122, 0.6644], ["O", 0.5251, 0.5486, 0.8955], ["O", 0.8278, 0.0263, 0.9569], ["O", 0.965, 0.3154, 0.9632], ["Al", 0.1001, 0.4141, 0.824], ["O", 0.9008, 0.5842, 0.6425], ["O", 0.4513, 0.8703, 0.6984], ["O", 0.5201, 0.4013, 0.7364], ["O", 0.759, 0.9576, 0.5804], ["O", 0.7503, 0.4688, 0.9474], ["O", 0.0439, 0.4889, 0.568], ["Sm", 0.2658, 0.0663, 0.5332], ["Al", 0.3932, 0.6085, 0.5205], ["Sm", 0.0824, 0.6515, 0.8971], ["O", 0.2885, 0.0728, 0.7792], ["O", 0.6597, 0.4639, 0.6599], ["O", 0.6389, 0.038, 0.8946], ["O", 0.2223, 0.4068, 0.7026], ["O", 0.8059, 0.437, 0.566], ["O", 0.9826, 0.335, 0.6437], ["O", 0.7063, 0.7149, 0.603], ["Al", 0.2733, 0.5259, 0.6702], ["O", 0.9507, 0.6927, 0.7426], ["Al", 0.6921, 0.8996, 0.8689], ["O", 0.4563, 0.2742, 0.6572], ["Sm", 0.3187, 0.4825, 0.7627], ["Sm", 0.8684, 0.8548, 0.5309], ["Al", 0.0018, 0.48, 0.6229], ["Sm", 0.1206, 0.1664, 0.773], ["Al", 0.3333, 0.8511, 0.924], ["O", 0.3177, 0.6419, 0.7068], ["O", 0.3433, 0.1886, 0.58], ["O", 0.8086, 0.2232, 0.89], ["Al", 0.7382, 0.1293, 0.9257], ["O", 0.1683, 0.9957, 0.5895], ["O", 0.9385, 0.4769, 0.4855], ["O", 0.4343, 0.7795, 0.6239], ["O", 0.7507, 0.232, 0.7684], ["Al", 0.8595, 0.3112, 0.734], ["O", 0.6171, 0.6097, 0.4588], ["O", 0.01, 0.0372, 0.8062], ["O", 0.5287, 0.9991, 0.6063], ["O", 0.4273, 0.5244, 0.6518], ["Al", 0.5906, 0.8348, 0.7229], ["O", 0.5063, 0.3535, 0.961]]}, "structure_after_r2scan": {"lattice_angstrom": [[11.106, 0.0, 0.0], [0.0, 11.106, 0.0], [0.0, 0.0, 31.06]], "sites_fractional": [["Si", 0.0382, 0.012, 0.4453], ["Ge", 0.2369, 0.2382, 0.4408], ["Si", 0.0164, 0.5285, 0.4436], ["Ge", 0.2419, 0.7195, 0.4436], ["Si", 0.5026, 0.0189, 0.4528], ["Ge", 0.7297, 0.2168, 0.4504], ["Si", 0.5149, 0.5148, 0.4424], ["Ge", 0.7034, 0.7397, 0.4445], ["Si", 0.1124, 0.3782, 0.4021], ["Ge", 0.3824, 0.1256, 0.4009], ["Si", 0.1311, 0.8702, 0.4016], ["Ge", 0.3795, 0.6169, 0.3963], ["Si", 0.6231, 0.3659, 0.4055], ["Ge", 0.8805, 0.1158, 0.4058], ["Si", 0.5978, 0.8796, 0.4023], ["Ge", 0.8742, 0.639, 0.4035], ["Si", 0.9972, 0.246, 0.3584], ["Ge", 0.2509, 0.9993, 0.357], ["Si", 0.0025, 0.753, 0.3571], ["Ge", 0.2428, 0.4933, 0.356], ["Si", 0.505, 0.251, 0.3571], ["Ge", 0.7437, 0.9956, 0.3596], ["Si", 0.4976, 0.7497, 0.355], ["Ge", 0.7472, 0.4995, 0.3601], ["Si", 0.1223, 0.125, 0.3129], ["Ge", 0.3778, 0.375, 0.3129], ["Si", 0.1223, 0.625, 0.3129], ["Ge", 0.3778, 0.875, 0.3129], ["Si", 0.6223, 0.125, 0.3129], ["Ge", 0.8778, 0.375, 0.3129], ["Si", 0.6223, 0.625, 0.3129], ["Ge", 0.8778, 0.875, 0.3129], ["Si", 0.0027, 0.0, 0.2682], ["Ge", 0.2472, 0.25, 0.2682], ["Si", 0.0027, 0.5, 0.2682], ["Ge", 0.2472, 0.75, 0.2682], ["Si", 0.5027, 0.0, 0.2682], ["Ge", 0.7472, 0.25, 0.2682], ["Si", 0.5027, 0.5, 0.2682], ["Ge", 0.7472, 0.75, 0.2682], ["Si", 0.1223, 0.375, 0.2235], ["Ge", 0.3778, 0.125, 0.2235], ["Si", 0.1223, 0.875, 0.2235], ["Ge", 0.3778, 0.625, 0.2235], ["Si", 0.6223, 0.375, 0.2235], ["Ge", 0.8778, 0.125, 0.2235], ["Si", 0.6223, 0.875, 0.2235], ["Ge", 0.8778, 0.625, 0.2235], ["Si", 0.0027, 0.25, 0.1788], ["Ge", 0.2472, 0.0, 0.1788], ["Si", 0.0027, 0.75, 0.1788], ["Ge", 0.2472, 0.5, 0.1788], ["Si", 0.5027, 0.25, 0.1788], ["Ge", 0.7472, 0.0, 0.1788], ["Si", 0.5027, 0.75, 0.1788], ["Ge", 0.7472, 0.5, 0.1788], ["Si", 0.1223, 0.125, 0.1341], ["Ge", 0.3778, 0.375, 0.1341], ["Si", 0.1223, 0.625, 0.1341], ["Ge", 0.3778, 0.875, 0.1341], ["Si", 0.6223, 0.125, 0.1341], ["Ge", 0.8778, 0.375, 0.1341], ["Si", 0.6223, 0.625, 0.1341], ["Ge", 0.8778, 0.875, 0.1341], ["Si", 0.0014, 0.9983, 0.0905], ["Ge", 0.2556, 0.2472, 0.088], ["Si", 0.0018, 0.4981, 0.089], ["Ge", 0.2486, 0.7501, 0.0898], ["Si", 0.5005, 0.0017, 0.0882], ["Ge", 0.7426, 0.2589, 0.0912], ["Si", 0.5035, 0.4968, 0.0905], ["Ge", 0.7511, 0.7477, 0.0884], ["Si", 0.1285, 0.3737, 0.0459], ["Ge", 0.3846, 0.1247, 0.0384], ["Si", 0.1157, 0.8676, 0.0455], ["Ge", 0.3816, 0.6247, 0.0464], ["Si", 0.5977, 0.3552, 0.0456], ["Ge", 0.8871, 0.1414, 0.0503], ["Si", 0.6197, 0.8732, 0.0449], ["Ge", 0.872, 0.6133, 0.0421], ["Si", 0.0282, 0.2344, 0.0026], ["Ge", 0.2202, 0.01, 0.9998], ["Si", 0.02, 0.7215, 0.0025], ["Ge", 0.2371, 0.5169, 0.0012], ["Si", 0.5016, 0.2047, 0.9795], ["Ge", 0.7409, 0.0292, 0.0111], ["Si", 0.5144, 0.7339, 0.0014], ["Ge", 0.7121, 0.4957, 0.0032], ["Al", 0.9141, 0.5224, 0.5341], ["O", 0.294, 0.2449, 0.494], ["O", 0.197, 0.9421, 0.8507], ["O", 0.758, 0.208, 0.5971], ["O", 0.4146, 0.5338, 0.8109], ["O", 0.3988, 0.1165, 0.8485], ["O", 0.3866, 0.8581, 0.793], ["O", 0.6175, 0.6384, 0.9831], ["Al", 0.4952, 0.4397, 0.8464], ["O", 0.1733, 0.208, 0.6529], ["Al", 0.3333, 0.9843, 0.8223], ["Sm", 0.2778, 0.9054, 0.7283], ["O", 0.0076, 0.2924, 0.7265], ["Sm", 0.7001, 0.632, 0.9104], ["O", 0.1211, 0.8153, 0.7694], ["Al", 0.4339, 0.7029, 0.6652], ["O", 0.1396, 0.5517, 0.6314], ["O", 0.9557, 0.0722, 0.6389], ["O", 0.7227, 0.0304, 0.6566], ["O", 0.1117, 0.0341, 0.7109], ["O", 0.1193, 0.6246, 0.9825], ["O", 0.7812, 0.8261, 0.9038], ["Sm", 0.7653, 0.6135, 0.7024], ["Sm", 0.8343, 0.1401, 0.825], ["O", 0.2693, 0.7168, 0.8964], ["Al", 0.848, 0.9496, 0.6281], ["O", 0.3867, 0.35, 0.8758], ["Sm", 0.6454, 0.5363, 0.5905], ["O", 0.8486, 0.0062, 0.7393], ["O", 0.4298, 0.4854, 0.4839], ["Al", 0.8992, 0.8954, 0.9296], ["O", 0.6163, 0.1055, 0.4643], ["Al", 0.1094, 0.8521, 0.6012], ["O", 0.4378, 0.7974, 0.9638], ["O", 0.9668, 0.2943, 0.8155], ["O", 0.5119, 0.6413, 0.5484], ["O", 0.5798, 0.6985, 0.6876], ["O", 0.2939, 0.5232, 0.5526], ["O", 0.1768, 0.1711, 0.8862], ["O", 0.8836, 0.6697, 0.5496], ["Al", 0.7342, 0.3016, 0.5501], ["O", 0.44, 0.1219, 0.9418], ["O", 0.6062, 0.3685, 0.8181], ["O", 0.2883, 0.4836, 0.9493], ["O", 0.4332, 0.981, 0.4971], ["O", 0.1602, 0.7391, 0.5696], ["O", 0.3125, 0.037, 0.6546], ["O", 0.1248, 0.6152, 0.4612], ["Al", 0.8531, 0.7204, 0.6084], ["O", 0.7827, 0.2399, 0.5026], ["Al", 0.168, 0.5879, 0.5748], ["Al", 0.6371, 0.3575, 0.764], ["O", 0.1117, 0.1233, 0.985], ["O", 0.8002, 0.228, 0.6865], ["O", 0.0835, 0.446, 0.8762], ["Al", 0.4696, 0.0513, 0.8941], ["O", 0.9481, 0.8514, 0.5949], ["O", 0.6472, 0.1465, 0.9771], ["Al", 0.0495, 0.6672, 0.7824], ["O", 0.7079, 0.7813, 0.7479], ["Sm", 0.98, 0.8619, 0.7125], ["Al", 0.7359, 0.0933, 0.7109], ["Al", 0.0728, 0.8825, 0.822], ["O", 0.8802, 0.5738, 0.8935], ["O", 0.12, 0.8703, 0.6574], ["Sm", 0.5623, 0.8315, 0.5564], ["Al", 0.1306, 0.0427, 0.651], ["Al", 0.1437, 0.0242, 0.8979], ["O", 0.7657, 0.4388, 0.743], ["O", 0.7352, 0.9552, 0.8217], ["O", 0.5872, 0.3533, 0.555], ["O", 0.2279, 0.9505, 0.9432], ["O", 0.0146, 0.9525, 0.4918], ["Al", 0.7369, 0.9229, 0.7681], ["Al", 0.6657, 0.075, 0.606], ["Sm", 0.4134, 0.7167, 0.8428], ["Al", 0.504, 0.4114, 0.6728], ["O", 0.3246, 0.7346, 0.492], ["O", 0.6018, 0.7507, 0.8583], ["Al", 0.0971, 0.3196, 0.6808], ["O", 0.124, 0.5259, 0.7896], ["O", 0.2204, 0.3059, 0.8098], ["Al", 0.8759, 0.2129, 0.6375], ["Al", 0.4263, 0.9392, 0.6382], ["O", 0.6243, 0.992, 0.7342], ["Al", 0.4176, 0.43, 0.9252], ["O", 0.6974, 0.8157, 0.4956], ["O", 0.9985, 0.9702, 0.8978], ["O", 0.0277, 0.7336, 0.8355], ["O", 0.1413, 0.1118, 0.459], ["O", 0.4114, 0.9091, 0.8833], ["Sm", 0.3931, 0.3456, 0.5445], ["Al", 0.3247, 0.188, 0.6338], ["Sm", 0.9006, 0.3766, 0.905], ["O", 0.9705, 0.7797, 0.9578], ["Al", 0.2904, 0.2359, 0.8574], ["O", 0.8396, 0.8132, 0.6608], ["O", 0.5174, 0.5255, 0.894], ["O", 0.8148, 0.0078, 0.9583], ["O", 0.9656, 0.3069, 0.9652], ["Al", 0.0864, 0.3989, 0.8233], ["O", 0.8801, 0.5839, 0.6361], ["O", 0.4544, 0.8808, 0.6907], ["O", 0.5061, 0.3856, 0.7311], ["O", 0.756, 0.9706, 0.5775], ["O", 0.7466, 0.4542, 0.9507], ["O", 0.0431, 0.492, 0.5647], ["Sm", 0.2503, 0.0576, 0.528], ["Al", 0.3857, 0.6105, 0.5183], ["Sm", 0.076, 0.6355, 0.899], ["O", 0.2767, 0.061, 0.7767], ["O", 0.6439, 0.4683, 0.6575], ["O", 0.6255, 0.0198, 0.8943], ["O", 0.2053, 0.4255, 0.6993], ["O", 0.8118, 0.4342, 0.5629], ["O", 0.9773, 0.3426, 0.6412], ["O", 0.6987, 0.7331, 0.5958], ["Al", 0.2523, 0.5543, 0.6705], ["O", 0.9454, 0.6713, 0.7402], ["Al", 0.6784, 0.8834, 0.8671], ["O", 0.4351, 0.2888, 0.6479], ["Sm", 0.3122, 0.4363, 0.7628], ["Sm", 0.8703, 0.8635, 0.5269], ["Al", 0.9919, 0.4864, 0.6186], ["Sm", 0.1001, 0.145, 0.7712], ["Al", 0.3306, 0.8356, 0.925], ["O", 0.2961, 0.6864, 0.6982], ["O", 0.3196, 0.1843, 0.5773], ["O", 0.7923, 0.2021, 0.8915], ["Al", 0.7224, 0.1076, 0.9269], ["O", 0.1546, 0.9999, 0.5895], ["O", 0.9377, 0.4754, 0.4823], ["O", 0.421, 0.7929, 0.6166], ["O", 0.7343, 0.217, 0.7612], ["Al", 0.8504, 0.3091, 0.7322], ["O", 0.6205, 0.6066, 0.4581], ["O", 0.9923, 0.0132, 0.8085], ["O", 0.5218, 0.0151, 0.6021], ["O", 0.407, 0.537, 0.6538], ["Al", 0.5933, 0.841, 0.7132], ["O", 0.4948, 0.3395, 0.961]]}, "definitions": "The barrier for holes is the channel's valence edge less the insulator's, and that for electrons is the insulator's conduction edge less the channel's. By our own rule, the glass's valence edge passes over one filled level for every 20 anions, which in oxides usually puts it 0.2 to 0.7 eV under the highest, and with nitrogen can put it further. Its conduction edge passes over up to as many empty levels that are spread over fewer than ten atoms.", "run_times": ["r²SCAN and HSE06 on the channel's crystal in our DFT code (8 atoms): 40 s on 16 vCPUs (AMD EPYC).", "melt, quench and vibrations of the glass with PET-MAD, 6 runs (115 atoms): 1,391 to 3,081 s each on 4 vCPUs (AMD EPYC, Intel Xeon).", "r²SCAN relaxation of the glass in our DFT code, 6 runs (115 atoms): 122 to 533 s each on 16 vCPUs (AMD EPYC, Intel Xeon).", "levels of the glass in our DFT code, once with HSE06 and twice with dielectric-dependent PBE0, 6 runs (115 atoms): 347 to 653 s each on 16 vCPUs (Intel Xeon).", "melt and quench of the insulator on the channel with PET-MAD, 10 runs (229 atoms): 768 to 1,662 s each on 16 vCPUs (AMD EPYC, Intel Xeon).", "r²SCAN relaxation of the stack in our DFT code, 10 runs (229 atoms): 138 to 386 s each on 16 vCPUs (AMD EPYC, Intel Xeon)."]}